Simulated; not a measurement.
{"formula": "Sr2NiN2", "space_group": "I4/mmm", "property": "dielectric response", "method": {"name": "r²SCAN finite displacements for the vibrations and the Born charges, by forces and Berry phases, and HSE06 perturbation theory for the electronic permittivity, at 0 K, in its magnetic order and averaged over that order's domains", "program": "dft", "known_error": "In our tests of this method on magnetic insulators in which HSE06 gave a value, most of them with a U, the electronic permittivity was typically 5% from the measured one (12 crystals, whose mean errors reached 10%), and the static one typically 7% (15, many measured at room temperature, whose mean errors reached 21%)."}, "notes": ["Perturbation theory here doesn't take r²SCAN with spin, so the electronic permittivity is HSE06's, on the same structure.", "The indices and the reflectance, at normal incidence, hold well below the gap and above the vibrations, and the polarisability is by Clausius and Mossotti's relation. A single permittivity is a mean over directions, and the single index and the reflectance follow from the mean electronic permittivity. The principal indices are listed lowest first, and the birefringence is their spread.", "Tensors have x along a and y in the plane of a and b, and a Born tensor is that of the atom at its site's listed position, with a row for each direction of the field.", "The listed frequencies are harmonic, at Γ and transverse, with each degenerate set given once. Stability away from Γ wasn't calculated.", "The remaining notes are on the crystal's structure and ground state.", "r²SCAN can choose the wrong magnetic order, or give one to a crystal that really has none."], "caution": "Some of these results are doubtful; see the notes after them.", "structure": {"cell": {"a": 3.819, "c": 12.442}, "sites": [["Sr", "4e", 0, 0, 0.3515], ["Ni", "2a", 0, 0, 0], ["N", "4e", 0, 0, 0.14]], "relaxed_in": "r²SCAN", "starting_structure": "a calculated one from the Materials Project"}, "values": {"static_permittivity": 14.7, "electronic_permittivity": 5.52, "ionic_permittivity": 9.2, "refractive_index": 2.35, "principal_refractive_indices": [2.2, 2.2, 2.624], "birefringence": 0.424, "reflectance_below_the_gap": 0.162, "electronic_polarisability_Å3_per_formula_unit": 13.0, "static_permittivity_tensor": [[13.7, 0, 0], [0, 13.7, 0], [0, 0, 16.8]], "electronic_permittivity_tensor": [[4.84, 0, 0], [0, 4.84, 0], [0, 0, 6.89]], "born_charges_e": [{"site": "Sr", "mean": 2.6, "tensor": [[2.57, 0, 0], [0, 2.57, 0], [0, 0, 2.64]]}, {"site": "Ni", "mean": -0.16, "tensor": [[-1.41, 0, 0], [0, -1.41, 0], [0, 0, 2.33]]}, {"site": "N", "mean": -2.51, "tensor": [[-1.87, 0, 0], [0, -1.87, 0], [0, 0, -3.81]]}], "infrared_active_frequencies_cm-1": [156, 175, 288, 737], "permittivity_that_each_adds": [4.11, 2.7, 1.78, 0.62], "other_optical_frequencies_cm-1": [109, 172, 239, 742], "highest_polar_longitudinal_frequency_cm-1": 836}, "ground_state": {"method": "r²SCAN", "program": "dft", "energy_above_hull_meV_per_atom": 0, "magnetic_order": "antiferromagnetic", "kind_of_order_is_decided_in_this_method": false}, "notes_on_the_results": {"notes": ["Of the 9.20 that the ions add to the mean permittivity, 4.11 comes from the vibration at 156 cm⁻¹ (kinetic energy 64% Ni and 31% Sr), 2.70 from that at 175 cm⁻¹ (46% Ni, 33% Sr and 21% N) and 1.78 from that at 288 cm⁻¹ (84% N and 14% Ni). The polar vibrations' mean frequency, weighted by what each adds and taken over inverse squares, is 181 cm⁻¹.", "The lowest optical vibration's kinetic energy is 95% Sr, and the highest one's 100% N.", "Where the gap without exact exchange is narrow or closed, as it is here, HSE06's electronic permittivity can be far off.", "The structure's symmetry forbids piezoelectricity.", "For comparison, the crystal was relaxed again and calculated wholly in PBEsol, with a U of 6.2 eV on Ni. Its volume there is 2.1% smaller. Its gap on the k-mesh is then 1.30 eV. That gives a mean electronic permittivity of 6.89 and a static one of 16.6, with the lowest vibration at 108 cm⁻¹. That relaxation, and any run in PBEsol with phonons or Berry phases, count in this record's times, but not in its values.", "The remaining notes are on the crystal's structure and ground state.", "The magnetic order is undecided, since the states that were compared may fill their orbitals differently.", "In its magnetic order, a distortion strains the crystal by up to 0.3%, which is averaged out in the structure that is given.", "Without a U, the gap in r²SCAN of a compound with moments on an open d shell can be several times too narrow."]}, "run_times": {"this_property": ["r²SCAN finite-difference Γ-point phonons with their ground state (10 atoms, 135 k-points, spin-polarised): 95 s on 16 vCPUs (AMD EPYC).", "r²SCAN single point with Berry-phase polarisation, 11 runs (10 atoms, 500 k-points, spin-polarised): 14 to 48 s each on 16 vCPUs, summing to 6.2 min.", "HSE06 single point (10 atoms, 60 k-points, spin-polarised): 21 s on 16 vCPUs (AMD EPYC).", "HSE06 DFPT permittivity and Born charges with their ground state (10 atoms, 60 k-points, further k-points of its own for the field's response, spin-polarised): 2.5 min on 32 vCPUs (AMD EPYC).", "PBEsol+U single point, 2 runs (10 atoms, spin-polarised): 8 s (60 k-points) and 16 s (225 k-points) on 4 vCPUs (AMD EPYC).", "PBEsol+U relaxation (10 atoms, 60 k-points, spin-polarised, 5 steps): 17 s on 4 vCPUs (AMD EPYC).", "PBEsol+U single point with band energies (10 atoms, 225 k-points, bands at 88 k-points, spin-polarised): 14 s on 16 vCPUs (AMD EPYC).", "PBEsol+U single point with band energies (10 atoms, 225 k-points, bands at 10 k-points, spin-polarised): 16 s on 4 vCPUs (AMD EPYC).", "PBEsol+U DFPT Γ-point phonons, permittivity and Born charges with their ground state (10 atoms, 135 k-points, further k-points of its own for the field's response, spin-polarised): 87 s on 16 vCPUs (AMD EPYC).", "Together these used 4.0 vCPU-hours."]}}